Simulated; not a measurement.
{"formula": "Sr3Cd8Ge4", "space_group": "I4/mmm", "property": "surface energy and work function", "of": {"face": "(1 1 6)", "termination": "CdGe2, with Sr3Cd6 at 0.61 Å beneath it as cut"}, "method": {"name": "r²SCAN on a slab", "program": "dft", "known_error": "In our r²SCAN tests, work functions were 0.2 eV too low on average and up to 0.7 (37 faces of 16 crystals), and five elements' mean surface energies within 21% of measurement; compounds' are untested."}, "notes": ["The surface stress is rough: in our test on one face of a metal, it went from 0.8 to 1.9 N/m with the mesh and the thickness.", "The cut breaks 12.3 Sr–Cd (3.51 to 3.92 Å), 7.7 Cd–Cd (2.86 to 3.19 Å), 6.2 Cd–Ge (2.80 to 2.81 Å) and 6.2 Sr–Ge (3.41 to 3.43 Å) bonds per nm², for the two new faces together.", "The slab is bare and stoichiometric. A learned potential (PET-OMat) chose its cut and starting positions, from which r²SCAN relaxed it. A reconstruction may have been missed, and no other thickness was tried."], "structure": {"cell": {"a": 4.516, "c": 35.941}, "sites": [["Sr", "2a", 0, 0, 0], ["Sr", "4e", 0, 0, 0.3291], ["Cd", "4d", 0, 0.5, 0.25], ["Cd", "4e", 0, 0, 0.1303], ["Cd", "8g", 0, 0.5, 0.0816], ["Ge", "4e", 0, 0, 0.2039], ["Ge", "4e", 0, 0, 0.4651]], "relaxed_in": "r²SCAN", "starting_structure": "a calculated one from the Open Quantum Materials Database", "slab": {"atoms": 60, "thickness_A": 11.3, "surface_cell": {"a": 6.39, "b": 20.36, "gamma": 90.0}}}, "values": {"surface_energy_J_per_m2": 0.71, "work_function_eV": 3.92, "tensile_surface_stress_averaged_over_directions_N_per_m": 1.1, "outer_atoms_move_out_from_slab_middle_A": {"Ge": {"least": 0.07, "greatest": 0.17}, "Cd": -0.23}}, "ground_state": {"method": "r²SCAN", "program": "dft", "energy_above_hull_meV_per_atom": 0, "magnetic_order": "none"}, "run_times": {"this_property": ["The learned potential PET-OMat, first guess at the structure, which DFT may not use (15 atoms): 10 s on 4 vCPUs (AMD EPYC).", "The learned potential PET-OMat, screening and relaxations of candidate slabs, 3 runs (at most 112 atoms): from 57 s (1 face) to 4.9 min (13 faces) on 16 vCPUs (AMD EPYC), summing to 7.5 min.", "r²SCAN relaxation in a fixed cell, 5 runs (cell with vacuum): from 15 s (15 atoms, 64 k-points, 4 steps) to 3.2 min (90 atoms, 8 k-points, 5 steps) on 16 vCPUs (AMD EPYC), summing to 8.8 min.", "r²SCAN single point, 9 runs: from 34 s (15 atoms, 576 k-points) to 3.7 min (15 atoms, 621 k-points) on 16 vCPUs, summing to 18 min.", "r²SCAN single point (15 atoms, 144 k-points, cell with vacuum): 43 s on 4 vCPUs (AMD EPYC).", "Together these used 9.3 vCPU-hours.", "These runs were for 5 cuts of its faces together."]}}